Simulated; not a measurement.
{"formula": "KAg7Br12", "space_group": "Im-3", "property": "band gap", "method": {"name": "HSE06, without phonons or spin–orbit coupling", "program": "dft", "known_error": "In our tests HSE06 left no gap in two magnets that are measured to have one of about 1 eV or more."}, "notes": ["The calculation keeps the crystal's symmetry, so it could miss a gap that needs orbitals or charges to order, or atoms to pair.", "The remaining notes are on the crystal's structure and ground state.", "Without a U, r²SCAN+rVV10 can turn an insulating oxide or halide with moments into a metal.", "r²SCAN+rVV10 can give a metal moments that are too large, or that the real one lacks, and can choose the wrong order."], "caution": "Some of these results are doubtful; see the notes after them.", "values": {"band_gap_eV": 0.0, "sizes_of_the_largest_moments_within_atomic_spheres_μB": {"Ag": 0.24, "Br": 0.19}}, "structure": {"cell": {"a": 10.218}, "sites": [["K", "2a", 0, 0, 0], ["Ag", "6b", 0, 0.5, 0.5], ["Ag", "8c", 0.25, 0.25, 0.25], ["Br", "24g", 0, 0.1796, 0.3109]], "relaxed_in": "r²SCAN+rVV10", "starting_structure": "a calculated one from the Alexandria database"}, "ground_state": {"method": "r²SCAN+rVV10", "program": "dft", "energy_above_hull_meV_per_atom": 16, "band_gap_eV": 0.0, "magnetic_order": "ferromagnetic", "kind_of_order_is_decided_in_this_method": false}, "notes_on_the_results": {"notes": ["It isn't counted as a half-metal in HSE06: the majority spin has a gap of 3.08 eV, but the Fermi level lies at or beyond its lower edge.", "HSE06's run for the gap ends with other moments than the ground state's: the net moment per formula unit goes from 1.09 to 4.00 μB.", "The remaining notes are on the crystal's structure and ground state.", "The magnetic order is undecided, since the lowest states are too close to rank with confidence."]}, "run_times": {"this_property": ["HSE06 single point with band energies (20 atoms, 3×3×3 k-mesh, bands at 5 k-points, spin-polarised): 2.5 min on 16 vCPUs (Intel Xeon).", "PBEsol+U single point (20 atoms, 2×2×2 k-mesh, spin-polarised): 14 s on 4 vCPUs (Intel Xeon).", "HSE06 single point (20 atoms, 3×3×3 k-mesh, spin-polarised): 95 s on 16 vCPUs (Intel Xeon).", "Together these used 66 vCPU-minutes."]}}